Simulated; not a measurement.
{"material": "bilayer CuC₆N₆H₄O₂", "family": "bilayers of layered halides, oxides and other crystals", "design": {"layer": "CuC6N6H4O2"}, "joint": "bilayer CuC₆N₆H₄O₂", "method": "Two layers in vacuum, at 0 K, with their atoms and lattice relaxed in r²SCAN+rVV10 (PAW, 500 eV, and 700 eV for the lattice). They are also pressed up to 1.2 Å closer and relaxed again, and the lower minimum is kept. Stiffnesses are those between the layers' centres of mass, with each plane of atoms free to move as a whole, and that for shear is the mean of two directions. The parted layers keep the joint's lattice. Where a crystal has two unlike gaps that alternate, only one is calculated. Band gaps are found on a k-mesh, where any spin–orbit shift is r²SCAN's, and any shift to HSE06 is interpolated from a mesh that may be coarser. Energies and forces have no spin–orbit coupling or dipole correction. No other stacking, magnetic order or charge-density wave is sought.", "check_against_measurements": {"summary": "The gap was compared with those of 43 bulk crystals (Crystallography Open Database), 36 of them with halogens outermost. On the 40 that gave a value it was 0.02 Å too wide on average, and 0.11 Å off in a change between two of them, against 1.0 Å for predicting none. Only three had gaps under 2 Å, which came out about 0.16 Å too narrow, and without them the error is 0.09 Å against 0.46. All but one had at most 8 atoms in a layer's cell, as only half of the list does. The comparison leaves out hydroxides, which are unchecked, and five layers with pnictogens outermost that had been compared earlier, one of which was 1.1 Å wider than its bulk crystal. The stiffnesses were compared with 13 crystals' each, nearly all from a bulk crystal's elastic constants or vibrations, which needn't be a bilayer's. A change in the shear stiffness was off by a factor of 2.3, against 2.7 for predicting none, and one in the normal stiffness by a factor of 2.6, which is no better than predicting none. Without that same pnictogen the factors are 1.5 and 1.9. The work of separation is unchecked.", "properties": {"gap between the layers": {"bar": "met", "least_change_taken_as_resolved": "0.35 Å"}}, "failed": {"normal stiffness": "an error in a change of 0.96 in the logarithm, against a bar of 0.25 and 0.88 for predicting no change"}}, "start": "The layers began as they lie in a measured crystal, of space group 11 (the Crystallography Open Database's entry 7018416; Wriedt and Zhou, Dalton transactions, 2012). Their gap began at 1.65 Å. Once relaxed, they were pressed 1.2 Å closer and relaxed again, which led to the same energy, within 0.002 J/m².", "spins": "The spins began parallel. In one layer as it began, they lower the cell's energy by 0.44 eV. The cell's moment is 2.00 μB.", "k_mesh": [10, 8], "values": {"normal_stiffness_GPa_per_nm": 70.7, "breathing_mode_per_cm": 60.0, "breathing_mode_share_of_rigid_motion": 0.97, "shear_stiffness_GPa_per_nm": 11.0, "shear_modes_per_cm": [19.1, 25.6], "gap_between_outermost_nuclei_angstrom": 1.432, "nearest_atoms": "O–H", "nearest_distance_angstrom": 2.6, "work_of_separation_J_per_m2": 0.269, "rigid_pull_angstrom_and_J_per_m2": [[-0.36, 0.076], [-0.18, 0.0152], [0.0, 0.0], [0.18, 0.0099], [0.36, 0.0324], [0.54, 0.0597], [0.72, 0.0877], [0.9, 0.114], [1.08, 0.1375]], "one_layer_as_it_lies_in_the_joint": {"method": "HSE06 without spin–orbit coupling", "band_gap_eV": 3.33}, "bilayer": {"method": "HSE06 without spin–orbit coupling", "band_gap_eV": 3.57}}, "structure_before_relaxing": {"lattice_angstrom": [[5.606, 0.0, 0.0], [0.0, 6.83, 0.0], [0.0, 0.0, 25.92]], "symbols": ["Cu", "C", "C", "O", "N", "C", "N", "C", "O", "N", "N", "N", "C", "C", "N", "H", "H", "H", "H", "Cu", "C", "N", "C", "C", "O", "N", "N", "O", "C", "C", "C", "N", "N", "N", "H", "H", "H", "H"], "positions_angstrom": [[5.452, 5.122, 10.134], [2.667, 5.122, 9.546], [2.489, 5.122, 11.031], [1.304, 5.122, 11.478], [1.682, 5.122, 8.644], [5.309, 2.403, 11.314], [5.445, 3.089, 10.18], [5.585, 2.401, 9.053], [3.538, 5.122, 11.719], [3.623, 5.122, 7.637], [3.86, 5.122, 8.962], [5.445, 0.326, 10.18], [5.309, 1.012, 11.314], [5.585, 1.014, 9.053], [2.317, 5.122, 7.445], [5.21, 2.871, 12.135], [0.081, 2.868, 8.232], [5.21, 0.544, 12.135], [0.081, 0.547, 8.232], [2.092, 1.708, 15.786], [4.877, 1.708, 16.374], [2.099, 3.741, 15.74], [5.055, 1.708, 14.889], [1.959, 4.429, 16.867], [0.634, 1.708, 14.442], [3.684, 1.708, 16.958], [0.256, 1.708, 17.276], [4.006, 1.708, 14.201], [2.235, 4.427, 14.606], [1.959, 5.816, 16.867], [2.235, 5.818, 14.606], [2.099, 6.504, 15.74], [3.921, 1.708, 18.283], [5.227, 1.708, 18.475], [1.857, 3.962, 17.688], [2.334, 3.959, 13.785], [1.857, 6.283, 17.688], [2.334, 6.286, 13.785]], "layer": [0, 0, 0, 0, 0, 0, 0, 0, 0, 0, 0, 0, 0, 0, 0, 0, 0, 0, 0, 1, 1, 1, 1, 1, 1, 1, 1, 1, 1, 1, 1, 1, 1, 1, 1, 1, 1, 1]}, "structure": {"lattice_angstrom": [[5.6059, 0.0, 0.0], [0.0, 6.7524, 0.0], [0.0, 0.0, 25.92]], "symbols": ["Cu", "C", "C", "O", "N", "C", "N", "C", "O", "N", "N", "N", "C", "C", "N", "H", "H", "H", "H", "Cu", "C", "N", "C", "C", "O", "N", "N", "O", "C", "C", "C", "N", "N", "N", "H", "H", "H", "H"], "positions_angstrom": [[5.523, 5.064, 10.14], [2.718, 5.064, 9.646], [2.538, 5.064, 11.115], [1.324, 5.064, 11.532], [1.744, 5.064, 8.743], [5.408, 2.383, 11.325], [5.503, 3.057, 10.18], [5.583, 2.379, 9.028], [3.548, 5.064, 11.834], [3.658, 5.064, 7.724], [3.901, 5.064, 9.039], [5.503, 0.319, 10.18], [5.408, 0.993, 11.325], [5.583, 0.997, 9.028], [2.358, 5.064, 7.548], [5.326, 2.945, 12.244], [0.046, 2.957, 8.114], [5.326, 0.431, 12.244], [0.046, 0.419, 8.114], [2.021, 1.688, 15.78], [4.826, 1.688, 16.274], [2.04, 3.695, 15.74], [5.006, 1.688, 14.805], [1.96, 4.373, 16.892], [0.614, 1.688, 14.388], [3.642, 1.688, 16.881], [0.194, 1.688, 17.177], [3.996, 1.688, 14.086], [2.136, 4.37, 14.595], [1.96, 5.755, 16.892], [2.136, 5.759, 14.595], [2.04, 6.433, 15.74], [3.886, 1.688, 18.196], [5.186, 1.688, 18.372], [1.892, 3.796, 17.806], [2.218, 3.808, 13.676], [1.892, 6.333, 17.806], [2.218, 6.321, 13.676]], "layer": [0, 0, 0, 0, 0, 0, 0, 0, 0, 0, 0, 0, 0, 0, 0, 0, 0, 0, 0, 1, 1, 1, 1, 1, 1, 1, 1, 1, 1, 1, 1, 1, 1, 1, 1, 1, 1, 1]}, "run_times": ["r²SCAN+rVV10 single points, 2 runs (19 atoms): 47 to 92 s each on 16 vCPUs (AMD EPYC, Intel Xeon).", "r²SCAN+rVV10 relaxation of the lattice in the DFT code, 2 runs (38 atoms): 1,711 to 2,253 s each on 16 vCPUs (AMD EPYC, Intel Xeon).", "r²SCAN+rVV10 relaxation, 3 runs (19 to 38 atoms): 61 to 783 s each on 16 vCPUs (AMD EPYC, Intel Xeon).", "r²SCAN+rVV10 single points, 137 runs (38 atoms): 36 to 287 s each on 16 vCPUs (AMD EPYC, Intel Xeon).", "r²SCAN+rVV10 band edges, 4 runs (19 to 38 atoms): 26 to 97 s each on 16 vCPUs (AMD EPYC, Intel Xeon).", "HSE06 band edges, 2 runs (19 to 38 atoms): 152 to 1,162 s each on 16 vCPUs (AMD EPYC, Intel Xeon)."]}